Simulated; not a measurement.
{"formula": "C5H12MnN2O9", "space_group": "P-1", "property": "orbital make-up of the electronic states", "method": {"name": "r²SCAN+U+rVV10 (U = 1.7 eV on Mn), with Löwdin's projections of the states", "program": "our DFT code", "known_error": "In our tests on eleven compounds of Cr to Ni, VASP's U, which acts on other orbitals than our DFT code's, gave the d states 1 to 9 points more of the valence edge, in one made the lowest empty state another band's, and moved the d states' centre up by up to 0.4 eV and the anion's p down by up to 0.6 in the five where those were compared, while another choice of orbitals often changes a share by 10 to 60% of itself."}, "notes": ["Our DFT code projects the states on free atoms' orbitals, made orthogonal by Löwdin's method, and our own script averages over energy, so counts and shares are approximate.", "A shell's centre is the mean energy of the middle 80% of its filled states, over all its element's atoms, and its marks are the means around their 10% and 90% points. Its count includes its share of the bonds, so a formally empty shell has one too.", "Energies are from the valence-band top, and states are counted down to −12 eV. A shell may have gaps between its marks, so its centre is a mean and needn't be a level. Weight in a distant band can pull a mark far out, and the centre too.", "The U lowers the filled states of the shell that it acts on and raises the empty ones, so these figures depend on its size.", "The shares of the highest filled and the lowest empty state are means over any states that are degenerate with them. Those within 0.3 eV can differ, since a flatter band nearby can outweigh that state.", "The rest of the states lies in shells that aren't named, such as most elements' outer s, or in no orbital, as between the atoms. Most metals' empty p shells aren't projected on, so their neighbours' counts and shares take in part of that weight.", "The remaining notes are on the crystal's structure and ground state.", "In our tests on oxides of divalent Mn or Ni, the gap in r²SCAN with a U was mostly too narrow, by up to 1.8 eV.", "r²SCAN+U+rVV10 can choose the wrong magnetic order, or give one to a crystal that really has none."], "caution": "Some of these results are doubtful; see the notes after them.", "values": {"filled_shells": {"N 2p": {"electrons_per_atom": 3.2, "centre_eV": -5.9, "lower_mark_eV": -10.3, "upper_mark_eV": -1.9}, "H 1s": {"electrons_per_atom": 0.4, "centre_eV": -7.92, "lower_mark_eV": -9.7, "upper_mark_eV": -5.3}, "Mn 3d": {"electrons_per_atom": 5.2, "centre_eV": -1.96, "lower_mark_eV": -4.7, "upper_mark_eV": -0.1}, "C 2p": {"electrons_per_atom": 2.2, "centre_eV": -5.87, "lower_mark_eV": -10.4, "upper_mark_eV": -1.9}, "O 2p": {"electrons_per_atom": 4.9, "centre_eV": -4.55, "lower_mark_eV": -8.5, "upper_mark_eV": -2.0}}, "shares_within_0.3_eV_of_the_valence_band_top_percent": {"Mn 3d": 58, "O 2p": 30, "N 2p": 4, "C 2p": 2, "H 1s": 1, "the rest": 6}, "shares_within_0.3_eV_of_the_conduction_band_bottom_percent": {"N 2p": 40, "C 2p": 34, "O 2p": 18, "Mn 3d": 2, "H 1s": 1, "the rest": 4}, "shares_of_the_highest_filled_state_percent": {"Mn 3d": 55, "O 2p": 16, "N 2p": 15, "C 2p": 3, "the rest": 10}, "shares_of_the_lowest_empty_state_percent": {"N 2p": 42, "C 2p": 30, "O 2p": 18, "Mn 3d": 5, "H 1s": 1, "the rest": 4}}, "structure": {"cell": {"a": 7.214, "b": 7.044, "c": 11.92, "alpha": 104.99, "beta": 92.92, "gamma": 112.78}, "sites": [["N", "2i", 0.2004, 0.2746, 0.6711], ["N", "2i", 0.2369, 0.3182, 0.5712], ["H", "2i", 0.0762, 0.7269, 0.8138], ["H", "2i", 0.1478, 0.6848, 0.9294], ["H", "2i", 0.2621, 0.8564, 0.4535], ["H", "2i", 0.2437, 0.4262, 0.9364], ["H", "2i", 0.3229, 0.2937, 0.729], ["H", "2i", 0.3453, 0.5861, 0.0615], ["H", "2i", 0.3502, 0.0991, 0.1281], ["H", "2i", 0.3297, 0.5198, 0.2403], ["H", "2i", 0.3258, 0.7714, 0.6172], ["H", "2i", 0.3752, 0.7514, 0.2344], ["H", "2i", 0.4523, 0.2645, 0.0556], ["H", "2i", 0.4363, 0.1096, 0.3475], ["Mn", "1a", 0, 0, 0], ["Mn", "1h", 0.5, 0.5, 0.5], ["C", "2i", -0.0013, 0.1999, 0.6765], ["C", "2i", 0.0557, 0.2719, 0.5091], ["C", "2i", 0.0569, 0.3081, 0.3914], ["C", "2i", 0.0795, 0.8651, 0.2215], ["C", "2i", 0.1006, 0.8046, 0.4276], ["O", "2i", 0.0496, 0.1517, 0.8602], ["O", "2i", 0.0475, 0.7231, 0.8934], ["O", "2i", 0.1096, 0.7423, 0.6717], ["O", "2i", 0.231, 0.3879, 0.3624], ["O", "2i", 0.2697, 0.9343, 0.223], ["O", "2i", 0.3181, 0.5796, 0.9785], ["O", "2i", 0.3232, 0.1726, 0.0744], ["O", "2i", 0.4229, 0.6364, 0.2137], ["O", "2i", 0.4544, 0.7882, 0.5865]], "relaxed_in": "r²SCAN+U+rVV10 (U = 1.7 eV on Mn)", "starting_structure": "a measured one from the Crystallography Open Database"}, "ground_state": {"method": "r²SCAN+U+rVV10", "program": "our DFT code", "energy_above_hull_meV_per_atom": 111, "magnetic_order": "ferrimagnetic", "kind_of_order_is_decided_in_this_method": false}, "notes_on_the_results": {"notes": ["What a shell has below the lowest energy that is counted, as in the 2s bands of N, O and F, is left out, so its count can be short. That limit may run through a band here, so the marks and centres of N 2p and C 2p may depend on it.", "The remaining notes are on the crystal's structure and ground state.", "Its volume ends 7% smaller than in the measured structure from which it began. The calculation leaves out thermal and zero-point expansion.", "The magnetic order is undecided, since the lowest states are too close to rank with confidence. Its opposed Mn moments are equal, as in an antiferromagnet, and it counts as ferrimagnetic only because no symmetry relates their sites."]}, "run_times": {"this_property": ["Our DFT code, r²SCAN+U+rVV10 single point with density of states (58 atoms, 48 k-points, 405-point k-mesh for the density of states, spin-polarised): 5.0 min on 16 vCPUs (AMD EPYC)."]}}